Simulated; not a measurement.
{"formula": "CsUO3", "space_group": "Pm-3m", "property": "electric field gradients and quadrupole couplings", "method": {"name": "r²SCAN+U (U = 1 eV on uranium)", "program": "dft", "known_error": "In our tests on 74 crystals, none a known magnet or with a U, 83 quadrupole couplings lay typically 10% from the measured ones, but small ones can be far off, and in four salts with nearly degenerate d orbitals Fe's Mössbauer splittings were mostly 1.6 to 3 times too large."}, "notes": ["The gradients are for atoms at rest. Vzz is the tensor's principal value of largest size. A coupling is the size of eQVzz/h, for the isotope's tabulated quadrupole moment Q (Stone, IAEA, INDC(NDS)-0833, 2021).", "Spin–orbit coupling is left out, which can move the gradients at and beside U. In our tests it moved some heavy elements' by next to nothing, and Bi's in Bi₂Se₃ by over half.", "The gradients are those of the magnetic state, whose order, uneven filling of the orbitals or slight distortion can give a site a gradient or an asymmetry that the structure's symmetry forbids. Where it makes a site's atoms differ, the largest is given. An NQR line leaves out the hyperfine field of that order, which would split it.", "The remaining notes are on the crystal's structure and ground state.", "The ground state's moments on uranium are the spins alone, without the orbital moments that spin–orbit coupling brings. The real moments on uranium, and their order, may be quite different, or they may vanish.", "In our tests on UO₂, CeO₂ and CeF₃, the gap in r²SCAN+U was about 1 to 3 eV too narrow (against the measured gaps in Chen and Kaltsoyannis, J. Phys. Chem. C 126, 11426, 2022; Lukens et al., Chemical Science, 2023; and Itoh et al., Journal of Luminescence, 2009).", "With spin–orbit coupling a gap in r²SCAN+U is usually too narrow, so it needn't be nearer the real one than the gap without.", "r²SCAN+U can choose the wrong magnetic order, or give one to a crystal that really has none."], "caution": "The crystal's structure or ground state is in some doubt; see the notes after the results.", "values": {"sites": {"Cs": {"Vzz_1e21_V_per_m2": 0.0}, "U": {"Vzz_1e21_V_per_m2": 0.0}, "O": {"Vzz_1e21_V_per_m2": 2.6, "asymmetry": 0.0, "Vzz_axis": "along ⟨100⟩ (towards a neighbouring U)", "isotope": "17O", "quadrupole_coupling_size_MHz": 1.61, "highest_NQR_line_MHz": 0.482}}}, "structure": {"cell": {"a": 4.39}, "sites": [["Cs", "1a", 0, 0, 0], ["U", "1b", 0.5, 0.5, 0.5], ["O", "3c", 0, 0.5, 0.5]], "relaxed_in": "r²SCAN+U (U = 1 eV on uranium)", "starting_structure": "a calculated one from the Materials Project"}, "ground_state": {"method": "r²SCAN+U", "program": "dft", "energy_above_hull_meV_per_atom": 0, "magnetic_order": "antiferromagnetic"}, "notes_on_the_results": {"notes": ["Among the atoms of O, Vzz lies along 3 different directions.", "By Löwdin's projections, O's p orbital along the axis of Vzz holds 1.51 electrons, and the two across it 1.62 each on average. These counts move charge from anions to cations, so they compare only between sites with like neighbours, and to about 0.03 electron. In our tests an imbalance of under 0.2 electron followed the gradient poorly.", "The remaining notes are on the crystal's structure and ground state.", "The electrons with a U may settle in several states, and this is the lowest that a search found in this cell."]}, "run_times": {"this_property": ["r²SCAN+U single point with electric field gradients (10 atoms, 6×6×6 k-mesh, spin-polarised): 27 s on 4 vCPUs (Intel Xeon).", "r²SCAN+U single point (10 atoms, 6×6×6 k-mesh, spin-polarised): 25 s on 4 vCPUs (Intel Xeon).", "Together these used 3.5 vCPU-minutes."]}}